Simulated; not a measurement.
{"formula": "CrTi(PO4)2", "space_group": "P1", "property": "band gap", "method": {"name": "HSE06, without phonons or spin–orbit coupling", "program": "dft", "known_error": "In our tests on 44 magnetic insulators of 3d metals, HSE06 missed the measured gap, mostly an edge of absorption, by 0.7 eV on average, and was usually too wide."}, "notes": ["Whether the gap is direct is judged in the zone of the magnetic cell, which is twice as large as the crystal's primitive cell and folds its bands.", "HSE06 can hold up moments and open a false gap in a compound that is really a metal, as many with one d electron or a mixed valence are.", "The remaining notes are on the crystal's structure and ground state.", "r²SCAN+U can choose the wrong magnetic order, or give one to a crystal that really has none."], "caution": "The crystal's structure or ground state is in some doubt; see the notes after the results.", "values": {"band_gap_eV": 1.63, "gap_type": "direct", "least_direct_gap_eV": 1.63, "sizes_of_the_largest_moments_within_atomic_spheres_μB": {"Cr": 3.27, "Ti": 0.68}}, "structure": {"cell": {"a": 8.447, "b": 8.545, "c": 8.586, "alpha": 60.31, "beta": 61.48, "gamma": 59.45}, "sites": [["Cr", "1a", 0, 0, 0], ["Cr", "1a", 0.0794, 0.6383, 0.6393], ["Cr", "1a", 0.5037, 0.4946, 0.5021], ["Ti", "1a", 0.4381, 0.854, 0.8525], ["Ti", "1a", 0.5611, 0.1437, 0.1471], ["Ti", "1a", 0.9253, 0.3593, 0.3576], ["P", "1a", 0.2362, 0.2486, 0.9608], ["P", "1a", 0.2449, 0.5474, 0.2505], ["P", "1a", 0.2574, 0.9469, 0.5382], ["P", "1a", 0.7453, 0.0416, 0.4625], ["P", "1a", 0.756, 0.453, 0.7541], ["P", "1a", 0.7671, 0.7544, 0.0279], ["O", "1a", 0.0703, 0.1052, 0.5073], ["O", "1a", 0.0588, 0.3031, 0.1176], ["O", "1a", 0.0607, 0.5164, 0.3121], ["O", "1a", 0.2334, 0.7429, 0.0866], ["O", "1a", 0.227, 0.0848, 0.9353], ["O", "1a", 0.2578, 0.9223, 0.7277], ["O", "1a", 0.2587, 0.4086, 0.7708], ["O", "1a", 0.2821, 0.7497, 0.5494], ["O", "1a", 0.2768, 0.5485, 0.4125], ["O", "1a", 0.4314, 0.9964, 0.3759], ["O", "1a", 0.4207, 0.1783, 1.0094], ["O", "1a", 0.4209, 0.3847, 0.1812], ["O", "1a", 0.5763, 0.6107, 0.8277], ["O", "1a", 0.5807, 0.828, 0.9812], ["O", "1a", 0.5698, 0.9923, 0.621], ["O", "1a", 0.7236, 0.45, 0.5934], ["O", "1a", 0.7191, 0.2376, 0.4554], ["O", "1a", 0.7448, 0.5934, 0.2172], ["O", "1a", 0.7428, 0.0717, 0.2714], ["O", "1a", 0.7755, 0.9161, 0.0576], ["O", "1a", 0.7689, 0.2562, 0.9166], ["O", "1a", 0.9375, 0.4876, 0.6937], ["O", "1a", 0.9436, 0.703, 0.8688], ["O", "1a", 0.9323, 0.8821, 0.4905]], "relaxed_in": "r²SCAN+U (U = 1 eV on Cr and 1.4 eV on Ti)", "starting_structure": "a calculated one from the Materials Project"}, "ground_state": {"method": "r²SCAN+U", "program": "dft", "energy_above_hull_meV_per_atom": 33, "band_gap_eV": 0.8, "magnetic_order": "antiferromagnetic", "kind_of_order_is_decided_in_this_method": false}, "notes_on_the_results": {"notes": ["The remaining notes are on the crystal's structure and ground state.", "The magnetic order is undecided, since the lowest states are too close to rank with confidence."]}, "run_times": {"this_property": ["HSE06 single point with band energies (72 atoms, 8 k-points, bands at 4 k-points, spin-polarised): 2.8 min on 32 vCPUs (AMD EPYC)."]}}